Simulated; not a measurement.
{"formula": "Ni2Cu2AuZn2", "space_group": "C2/m", "property": "optical response and colour of a metal", "method": {"name": "r²SCAN", "program": "dft", "known_error": "In our tests on 21 metals, its reflectance near 633 nm missed the measured one by 4 percentage points in the median, but by 19 to 28 in copper, TiN and AuAl₂, and in an earlier test by 38 in VN."}, "notes": ["The spectrum is that of independent particles, without local fields or spin–orbit coupling. The free electrons' damping isn't calculated, but taken as 0.1 eV. The transitions between bands are smeared by 0.1 eV, and their lifetimes, which would smooth peaks and dips, are left out.", "A reflectance is a flat surface's at normal incidence, and the colour is that of its mirror reflection in daylight. They and ε are means over polarisations. The film is free-standing and has that mean ε, and the sunlight is AM1.5G. The sphere is far smaller than the wavelength, and a value for a range is a mean over photon energy.", "r²SCAN puts the filled d bands of Cu too high, so any transitions from them begin too low, in a true metal by some tenths of an eV.", "The lowest plasmon is taken as the first energy at which ε₁ rises through zero with an ε₂ under 2, or under 5 if that zero is sharp."], "values": {"unscreened_plasma_energy_of_free_electrons_eV": 6.36, "least_unscreened_plasma_energy_over_polarisations_eV": 6.21, "polarisation_of_plasmon_and_onset": "none, as they are those of the mean ε", "lowest_plasmon_eV": null, "interband_onset_eV": null, "reflectance_percent": {"450 nm": 60, "550 nm": 59, "633 nm": 58, "650 nm": 59}, "permittivity_at_633_nm": {"ε1": -5.1, "ε2": 18}, "interband_ε2": {"0.5 eV": 42, "0.75 eV": 26, "1 eV": 22, "1.25 eV": 20, "1.5 eV": 18, "2 eV": 17, "3 eV": 9.5, "5 eV": 6.5}, "plasmonic_quality_−ε1/ε2_at_633_nm": 0.28, "colour_CIELAB": {"L*": 81, "a*": -1, "b*": -1, "C*": 1}, "sunlight_absorbed_by_an_opaque_piece_percent": 33, "daylight_through_a_10_nm_film_percent": 24, "width_of_hyperbolic_range_eV": 0.0, "absorption_of_a_small_sphere_in_water_um2_per_um3": {"400 to 700 nm": 18, "700 to 1350 nm": 5.4}, "mean_interband_ε2_from_800_to_2500_nm": 24}, "structure": {"cell": {"a": 8.114, "b": 3.737, "c": 5.853, "beta": 98.87}, "sites": [["Ni", "4i", 0.2838, 0, 0.8439], ["Cu", "4i", 0.1443, 0, 0.4337], ["Au", "2a", 0, 0, 0], ["Zn", "4i", 0.4183, 0, 0.2843]], "relaxed_in": "r²SCAN", "starting_structure": "a calculated one from the Alexandria database"}, "ground_state": {"method": "r²SCAN", "program": "dft", "energy_above_hull_meV_per_atom": 88, "magnetic_order": "none"}, "notes_on_the_results": {"notes": ["The free electrons' plasma energy is 6.36 eV (6.6 along a, 6.2 perpendicular to the ab plane and 6.2 along b). The mean ε₁ first rises through zero at 10.68 eV, but with an ε₂ of 2.1 that is too damped to count as a plasmon. With such a loss a zero counts only if its width is under a fifth of its energy, and this one's width is more than that energy. The mean ε has no plasmon up to 24 eV.", "The mean ε₂ of the transitions between bands is already over 1 at 0.3 eV, the lowest energy that is looked at, so no onset is given.", "At 633 nm, depending on the polarisation, the reflectance runs from 56 to 59%, a contrast of 3 points.", "The absorption of a small sphere of it in water has no strong, clear peak between 0.5 and 5 eV, but rises to 74 μm² per μm³ by 5 eV. The sphere's plasmon needs ε₁ near −3.5 and a small ε₂."]}, "run_times": {"this_property": ["r²SCAN single point with independent-particle optics (7 atoms, 768 k-points, 192-point k-mesh for the optics, 100 bands, k·p interpolation between the k-points): 2.4 min on 4 vCPUs (Intel Xeon)."]}}